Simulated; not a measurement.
{"formula": "RhPdPt", "space_group": "P3m1", "property": "Bader charges", "method": {"name": "r²SCAN, with Bader's analysis of the density", "program": "our DFT code", "known_error": "In our tests on over 100 crystals, our DFT code's and VASP's mean charges of an element differed by 0.01 e in the median, and by about 0.3 e at most, in perchlorates, where our DFT code's match a calculation with all the electrons."}, "notes": ["A Bader charge is not an oxidation state: in a salt it's usually smaller, and in an alloy it also counts how the atoms share the space.", "Our own script averages the atoms' charges, and gives any maximum of the density on a bond between two like atoms of a non-metal or metalloid to those atoms.", "Electrons between the atoms, as in an electride, count as an atom's unless the density has a maximum there.", "The values leave out spin–orbit coupling.", "The remaining notes are on the crystal's structure and ground state.", "The magnetic orders were compared without spin–orbit coupling, which is strong on Rh, and can change which is lowest.", "r²SCAN can give a metal moments that are too large, or that the real one lacks, and can choose the wrong order."], "structure": {"cell": {"a": 2.744, "c": 6.776}, "sites": [["Rh", "1a", 0, 0, 0], ["Pd", "1b", "1/3", "2/3", 0.3269], ["Pt", "1c", "2/3", "1/3", 0.6696]], "relaxed_in": "r²SCAN", "starting_structure": "a calculated one from the Alexandria database"}, "values": {"mean_charges_e": {"Rh": 0.12, "Pd": 0.02, "Pt": -0.14}, "mean_basin_volumes_Å3": {"Rh": 14.1, "Pd": 14.3, "Pt": 15.8}}, "ground_state": {"method": "r²SCAN", "program": "our DFT code", "energy_above_hull_meV_per_atom": 45, "magnetic_order": "ferromagnetic"}, "run_times": {"this_property": ["Our DFT code, r²SCAN single point with Bader charges (3 atoms, 4,608 k-points, spin-polarised): 3.8 min on 4 vCPUs (Intel Xeon)."]}}